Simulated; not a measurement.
{"material": "amorphous Ti₀.₉B₀.₁O₁.₉₅ on GaN", "family": "amorphous insulators on GaN and silicon carbide", "design": {"channel": "GaN", "host": "Ti", "guest": "B", "share": 0.1, "nitrogen": 0}, "what": "one periodic stack of amorphous Ti₀.₉B₀.₁O₁.₉₅ and GaN(0001), with two interfaces", "formula": "Ga120Ti34B4H18N120O83", "method": "Quenched from the melt with the learned potential PET-MAD, and partly relaxed in r²SCAN with the channel's inner planes held. The barriers use this stack's line-up, HSE06 edges for the channel, and dielectric-dependent PBE0 edges for the vibrating glass. The channel is two mirrored halves, whose backs are capped with hydrogen and face each other across a gap.", "check_against_measurements": {"summary": "Barriers for holes were compared with 18 photoemission values from three groups, mostly of simple oxides on GaN. A change of insulator within one group's values was 0.63 eV off, against 1.03 eV for predicting no change, but among the metal oxides alone it was hardly better than predicting no change. Barriers for electrons failed the same check (1.6 eV off, no better than no change), and oxynitrides, the interface's own dipole and the other properties are unchecked.", "properties": {"barrier for holes": {"bar": "missed, with an error in a change of 0.63 eV, where 0.5 was allowed and predicting no change gives 1.03", "least_change_taken_as_resolved": "0.65 eV"}}, "failed": {"barrier for electrons": "an error in a change of 1.63 eV, against a bar of 0.50 and 1.60 for predicting no change"}}, "known_limit": "Against 12 measured cases on GaN and SiC, ten of this method's conduction edges were within about 0.8 eV, as often high as low. MgO's was about 3 eV too low, and that of an oxide of Al and Ti 1.5 eV too high. So a change in the barrier for electrons between insulators was no better than predicting none.", "caveats": ["By our own rule, a cell is partly crystallised if its cations' strongest Bragg peak is over half a perfect crystal's. Glassy ones have 0.15 to 0.4 of it, and some lie between.", "The hybrid's gaps of these glasses can miss those of real films by about 2 eV either way. Silica's is 9.9 eV against a measured 8.9 (Afanas'ev and Stesmans, 2000), and MgO's barriers on GaN are 2.3 eV for holes and 0.1 for electrons, against a measured 1.2 and 2.8 (Supardan and colleagues, 2019)."], "against_photoemission": "This very pair wasn't compared. In the check's TiO₂ on GaN, the insulator's conduction edge over the channel's valence edge is 0.53 eV above one group's measured value, and the barrier for holes is 0.34 eV above one group's measured value. This design may miss by another amount.", "quench_ps": 13.8, "partly_crystallised": false, "strongest_bragg_peak_of_the_cations": 0.248, "barriers_ev": {"electrons": 0.352, "holes": 1.161}, "r2scan_gap_at_one_k_point_ev": 1.726, "largest_force_left_ev_angstrom": 0.083, "structure_from_learned_potential": {"lattice_angstrom": [[9.567, 5.524, 0.0], [-9.567, 5.524, 0.0], [0.0, 0.0, 45.775]], "sites_fractional": [["Ga", 0.9957, 0.4945, 0.6117], ["Ga", 0.1654, 0.8334, 0.6124], ["Ga", 0.9974, 0.9951, 0.6121], ["Ga", 0.1637, 0.3332, 0.6123], ["Ga", 0.3356, 0.6646, 0.6132], ["Ga", 0.3354, 0.1654, 0.6114], ["Ga", 0.4961, 0.4969, 0.6124], ["Ga", 0.6661, 0.8322, 0.6106], ["Ga", 0.498, 0.9952, 0.613], ["Ga", 0.6659, 0.3355, 0.6131], ["Ga", 0.8352, 0.6659, 0.613], ["Ga", 0.8347, 0.1649, 0.6118], ["N", 0.1664, 0.6643, 0.6006], ["N", 0.3335, 0.9977, 0.5986], ["N", 0.1657, 0.1652, 0.6002], ["N", 0.3311, 0.4977, 0.5982], ["N", 0.4984, 0.8303, 0.5978], ["N", 0.5006, 0.3336, 0.5979], ["N", 0.666, 0.6632, 0.5998], ["N", 0.8335, 0.9985, 0.5976], ["N", 0.6655, 0.1663, 0.6006], ["N", 0.8318, 0.4991, 0.5982], ["N", 0.9985, 0.8308, 0.5978], ["N", 0.9987, 0.3311, 0.5974], ["Ga", 0.167, 0.6664, 0.5568], ["Ga", 0.3335, 0.9995, 0.5561], ["Ga", 0.1664, 0.1666, 0.5565], ["Ga", 0.3332, 0.5, 0.556], ["Ga", 0.4995, 0.8328, 0.5558], ["Ga", 0.5006, 0.3338, 0.5558], ["Ga", 0.6668, 0.6658, 0.5564], ["Ga", 0.8337, 0.0, 0.5556], ["Ga", 0.6664, 0.1668, 0.5568], ["Ga", 0.8329, 0.4999, 0.556], ["Ga", 0.9996, 0.8328, 0.5558], ["Ga", 1.0, 0.3331, 0.5555], ["N", 0.0, 0.5, 0.5422], ["N", 0.1667, 0.8333, 0.5422], ["N", 0.0, 0.0, 0.5422], ["N", 0.1667, 0.3333, 0.5422], ["N", 0.3333, 0.6667, 0.5422], ["N", 0.3333, 0.1667, 0.5422], ["N", 0.5, 0.5, 0.5422], ["N", 0.6667, 0.8333, 0.5422], ["N", 0.5, 0.0, 0.5422], ["N", 0.6667, 0.3333, 0.5422], ["N", 0.8333, 0.6667, 0.5422], ["N", 0.8333, 0.1667, 0.5422], ["Ga", 0.0, 0.5, 0.4995], ["Ga", 0.1667, 0.8333, 0.4995], ["Ga", 0.0, 0.0, 0.4995], ["Ga", 0.1667, 0.3333, 0.4995], ["Ga", 0.3333, 0.6667, 0.4995], ["Ga", 0.3333, 0.1667, 0.4995], ["Ga", 0.5, 0.5, 0.4995], ["Ga", 0.6667, 0.8333, 0.4995], ["Ga", 0.5, 0.0, 0.4995], ["Ga", 0.6667, 0.3333, 0.4995], ["Ga", 0.8333, 0.6667, 0.4995], ["Ga", 0.8333, 0.1667, 0.4995], ["N", 0.1667, 0.6667, 0.4855], ["N", 0.3333, 1.0, 0.4855], ["N", 0.1667, 0.1667, 0.4855], ["N", 0.3333, 0.5, 0.4855], ["N", 0.5, 0.8333, 0.4855], ["N", 0.5, 0.3333, 0.4855], ["N", 0.6667, 0.6667, 0.4855], ["N", 0.8333, 1.0, 0.4855], ["N", 0.6667, 0.1667, 0.4855], ["N", 0.8333, 0.5, 0.4855], ["N", 0.0, 0.8333, 0.4855], ["N", 1.0, 0.3333, 0.4855], ["Ga", 0.1667, 0.6667, 0.4427], ["Ga", 0.3333, 1.0, 0.4427], ["Ga", 0.1667, 0.1667, 0.4427], ["Ga", 0.3333, 0.5, 0.4427], ["Ga", 0.5, 0.8333, 0.4427], ["Ga", 0.5, 0.3333, 0.4427], ["Ga", 0.6667, 0.6667, 0.4427], ["Ga", 0.8333, 1.0, 0.4427], ["Ga", 0.6667, 0.1667, 0.4427], ["Ga", 0.8333, 0.5, 0.4427], ["Ga", 0.0, 0.8333, 0.4427], ["Ga", 1.0, 0.3333, 0.4427], ["N", 0.0, 0.5, 0.4288], ["N", 0.1667, 0.8333, 0.4288], ["N", 0.0, 0.0, 0.4288], ["N", 0.1667, 0.3333, 0.4288], ["N", 0.3333, 0.6667, 0.4288], ["N", 0.3333, 0.1667, 0.4288], ["N", 0.5, 0.5, 0.4288], ["N", 0.6667, 0.8333, 0.4288], ["N", 0.5, 0.0, 0.4288], ["N", 0.6667, 0.3333, 0.4288], ["N", 0.8333, 0.6667, 0.4288], ["N", 0.8333, 0.1667, 0.4288], ["Ga", 0.0, 0.5, 0.386], ["Ga", 0.1667, 0.8333, 0.386], ["Ga", 0.0, 0.0, 0.386], ["Ga", 0.1667, 0.3333, 0.386], ["Ga", 0.3333, 0.6667, 0.386], ["Ga", 0.3333, 0.1667, 0.386], ["Ga", 0.5, 0.5, 0.386], ["Ga", 0.6667, 0.8333, 0.386], ["Ga", 0.5, 0.0, 0.386], ["Ga", 0.6667, 0.3333, 0.386], ["Ga", 0.8333, 0.6667, 0.386], ["Ga", 0.8333, 0.1667, 0.386], ["N", 0.1667, 0.6667, 0.372], ["N", 0.3333, 1.0, 0.372], ["N", 0.1667, 0.1667, 0.372], ["N", 0.3333, 0.5, 0.372], ["N", 0.5, 0.8333, 0.372], ["N", 0.5, 0.3333, 0.372], ["N", 0.6667, 0.6667, 0.372], ["N", 0.8333, 1.0, 0.372], ["N", 0.6667, 0.1667, 0.372], ["N", 0.8333, 0.5, 0.372], ["N", 0.0, 0.8333, 0.372], ["N", 1.0, 0.3333, 0.372], ["H", 0.3333, 1.0, 0.3497], ["H", 0.1667, 0.1667, 0.3497], ["H", 0.3333, 0.5, 0.3497], ["H", 0.5, 0.8333, 0.3497], ["H", 0.6667, 0.6667, 0.3497], ["H", 0.6667, 0.1667, 0.3497], ["H", 0.8333, 0.5, 0.3497], ["H", 0.0, 0.8333, 0.3497], ["H", 1.0, 0.3333, 0.3497], ["Ga", 0.0004, 0.5033, 0.0003], ["Ga", 0.1662, 0.8355, 0.9996], ["Ga", 0.0047, 0.0045, 0.9993], ["Ga", 0.169, 0.3379, 0.0011], ["Ga", 0.3316, 0.6681, 0.9991], ["Ga", 0.3402, 0.17, 0.0008], ["Ga", 0.4961, 0.4982, 0.0003], ["Ga", 0.6656, 0.835, 0.9992], ["Ga", 0.5013, 0.003, 0.0005], ["Ga", 0.669, 0.3358, 0.999], ["Ga", 0.8292, 0.6663, 0.0007], ["Ga", 0.8394, 0.1689, 0.9993], ["N", 0.1664, 0.6707, 0.0141], ["N", 0.3347, 0.0003, 0.0146], ["N", 0.1725, 0.1715, 0.0141], ["N", 0.334, 0.5037, 0.0147], ["N", 0.4983, 0.8344, 0.0136], ["N", 0.5041, 0.3359, 0.0146], ["N", 0.6616, 0.6677, 0.0139], ["N", 0.8361, 0.0004, 0.0136], ["N", 0.6719, 0.1703, 0.0135], ["N", 0.8332, 0.501, 0.0141], ["N", 0.9971, 0.8339, 0.0135], ["N", 0.9997, 0.3352, 0.0145], ["Ga", 0.167, 0.6675, 0.0564], ["Ga", 0.3335, 0.9997, 0.0568], ["Ga", 0.1676, 0.1673, 0.0566], ["Ga", 0.3336, 0.5008, 0.0567], ["Ga", 0.4995, 0.8331, 0.0562], ["Ga", 0.5008, 0.3337, 0.0567], ["Ga", 0.6656, 0.667, 0.0564], ["Ga", 0.8338, 1.0, 0.0562], ["Ga", 0.6679, 0.1676, 0.0562], ["Ga", 0.8333, 0.4997, 0.0565], ["Ga", 0.9997, 0.8336, 0.0563], ["Ga", 0.9996, 0.3334, 0.0567], ["N", 0.0, 0.5, 0.0707], ["N", 0.1667, 0.8333, 0.0707], ["N", 0.0, 0.0, 0.0707], ["N", 0.1667, 0.3333, 0.0707], ["N", 0.3333, 0.6667, 0.0707], ["N", 0.3333, 0.1667, 0.0707], ["N", 0.5, 0.5, 0.0707], ["N", 0.6667, 0.8333, 0.0707], ["N", 0.5, 0.0, 0.0707], ["N", 0.6667, 0.3333, 0.0707], ["N", 0.8333, 0.6667, 0.0707], ["N", 0.8333, 0.1667, 0.0707], ["Ga", 0.0, 0.5, 0.1135], ["Ga", 0.1667, 0.8333, 0.1135], ["Ga", 0.0, 0.0, 0.1135], ["Ga", 0.1667, 0.3333, 0.1135], ["Ga", 0.3333, 0.6667, 0.1135], ["Ga", 0.3333, 0.1667, 0.1135], ["Ga", 0.5, 0.5, 0.1135], ["Ga", 0.6667, 0.8333, 0.1135], ["Ga", 0.5, 0.0, 0.1135], ["Ga", 0.6667, 0.3333, 0.1135], ["Ga", 0.8333, 0.6667, 0.1135], ["Ga", 0.8333, 0.1667, 0.1135], ["N", 0.1667, 0.6667, 0.1275], ["N", 0.3333, 1.0, 0.1275], ["N", 0.1667, 0.1667, 0.1275], ["N", 0.3333, 0.5, 0.1275], ["N", 0.5, 0.8333, 0.1275], ["N", 0.5, 0.3333, 0.1275], ["N", 0.6667, 0.6667, 0.1275], ["N", 0.8333, 1.0, 0.1275], ["N", 0.6667, 0.1667, 0.1275], ["N", 0.8333, 0.5, 0.1275], ["N", 0.0, 0.8333, 0.1275], ["N", 1.0, 0.3333, 0.1275], ["Ga", 0.1667, 0.6667, 0.1702], ["Ga", 0.3333, 1.0, 0.1702], ["Ga", 0.1667, 0.1667, 0.1702], ["Ga", 0.3333, 0.5, 0.1702], ["Ga", 0.5, 0.8333, 0.1702], ["Ga", 0.5, 0.3333, 0.1702], ["Ga", 0.6667, 0.6667, 0.1702], ["Ga", 0.8333, 1.0, 0.1702], ["Ga", 0.6667, 0.1667, 0.1702], ["Ga", 0.8333, 0.5, 0.1702], ["Ga", 0.0, 0.8333, 0.1702], ["Ga", 1.0, 0.3333, 0.1702], ["N", 0.0, 0.5, 0.1842], ["N", 0.1667, 0.8333, 0.1842], ["N", 0.0, 0.0, 0.1842], ["N", 0.1667, 0.3333, 0.1842], ["N", 0.3333, 0.6667, 0.1842], ["N", 0.3333, 0.1667, 0.1842], ["N", 0.5, 0.5, 0.1842], ["N", 0.6667, 0.8333, 0.1842], ["N", 0.5, 0.0, 0.1842], ["N", 0.6667, 0.3333, 0.1842], ["N", 0.8333, 0.6667, 0.1842], ["N", 0.8333, 0.1667, 0.1842], ["Ga", 0.0, 0.5, 0.227], ["Ga", 0.1667, 0.8333, 0.227], ["Ga", 0.0, 0.0, 0.227], ["Ga", 0.1667, 0.3333, 0.227], ["Ga", 0.3333, 0.6667, 0.227], ["Ga", 0.3333, 0.1667, 0.227], ["Ga", 0.5, 0.5, 0.227], ["Ga", 0.6667, 0.8333, 0.227], ["Ga", 0.5, 0.0, 0.227], ["Ga", 0.6667, 0.3333, 0.227], ["Ga", 0.8333, 0.6667, 0.227], ["Ga", 0.8333, 0.1667, 0.227], ["N", 0.1667, 0.6667, 0.2409], ["N", 0.3333, 1.0, 0.2409], ["N", 0.1667, 0.1667, 0.2409], ["N", 0.3333, 0.5, 0.2409], ["N", 0.5, 0.8333, 0.2409], ["N", 0.5, 0.3333, 0.2409], ["N", 0.6667, 0.6667, 0.2409], ["N", 0.8333, 1.0, 0.2409], ["N", 0.6667, 0.1667, 0.2409], ["N", 0.8333, 0.5, 0.2409], ["N", 0.0, 0.8333, 0.2409], ["N", 1.0, 0.3333, 0.2409], ["H", 0.3333, 1.0, 0.2632], ["H", 0.1667, 0.1667, 0.2632], ["H", 0.3333, 0.5, 0.2632], ["H", 0.5, 0.8333, 0.2632], ["H", 0.6667, 0.6667, 0.2632], ["H", 0.6667, 0.1667, 0.2632], ["H", 0.8333, 0.5, 0.2632], ["H", 0.0, 0.8333, 0.2632], ["H", 1.0, 0.3333, 0.2632], ["O", 0.0963, 0.9447, 0.9055], ["O", 0.9457, 0.4456, 0.6506], ["Ti", 0.5832, 0.2238, 0.8259], ["O", 0.7637, 0.2875, 0.8126], ["O", 0.5233, 0.5136, 0.7411], ["Ti", 0.6847, 0.5142, 0.7452], ["Ti", 0.088, 0.6466, 0.788], ["O", 0.6395, 0.9256, 0.9046], ["O", 0.6732, 0.9472, 0.6979], ["O", 0.4854, 0.7753, 0.8087], ["Ti", 0.6857, 0.5041, 0.9357], ["O", 0.3829, 0.8165, 0.7059], ["O", 0.8625, 0.2064, 0.8592], ["O", 0.2663, 0.0429, 0.8539], ["Ti", 0.8243, 0.9846, 0.6729], ["Ti", 0.8661, 0.774, 0.787], ["B", 0.6082, 0.5067, 0.8111], ["Ti", 0.4804, 0.323, 0.6732], ["O", 0.5354, 0.0345, 0.9604], ["O", 0.1478, 0.8549, 0.6516], ["O", 0.3692, 0.6594, 0.6534], ["O", 0.8274, 0.5525, 0.9099], ["O", 0.8676, 0.158, 0.6513], ["O", 0.8577, 0.2224, 0.7595], ["O", 0.4586, 0.2147, 0.7078], ["O", 0.4629, 0.6897, 0.75], ["Ti", 0.8272, 0.5057, 0.6757], ["O", 0.1619, 0.1947, 0.7468], ["Ti", 0.6773, 0.016, 0.9419], ["O", 0.7641, 0.8051, 0.873], ["O", 0.2478, 0.7678, 0.8051], ["O", 0.4814, 0.9775, 0.7553], ["Ti", 0.2627, 0.1668, 0.7184], ["O", 0.1497, 0.0034, 0.7003], ["Ti", 0.9912, 0.3336, 0.6762], ["O", 0.807, 0.7262, 0.7449], ["O", 0.5976, 0.1829, 0.8627], ["O", 0.3005, 0.6413, 0.9599], ["O", 0.8613, 0.6605, 0.6534], ["O", 0.6558, 0.8604, 0.9597], ["O", 0.4606, 0.4674, 0.6524], ["Ti", 0.8383, 0.3544, 0.7758], ["O", 0.312, 0.5116, 0.9075], ["Ti", 0.4166, 0.8779, 0.8269], ["Ti", 0.3181, 0.4888, 0.6773], ["Ti", 0.038, 0.2076, 0.9328], ["O", 0.0099, 0.509, 0.9603], ["O", 0.8982, 0.402, 0.7014], ["O", 0.5897, 0.5909, 0.9154], ["O", 0.9711, 0.7013, 0.8017], ["Ti", 0.1907, 0.0231, 0.9416], ["O", 0.1548, 0.4783, 0.853], ["O", 0.2215, 0.2311, 0.9215], ["O", 0.8614, 0.86, 0.7004], ["Ti", 0.047, 0.5633, 0.7197], ["O", 0.0128, 0.4581, 0.8004], ["O", 0.6561, 0.1535, 0.9141], ["O", 0.6618, 0.3719, 0.6538], ["Ti", 0.1482, 0.5106, 0.9405], ["O", 0.0509, 0.0418, 0.8502], ["O", 0.7041, 0.5649, 0.7878], ["O", 0.1532, 0.3654, 0.6522], ["O", 0.3623, 0.1514, 0.9608], ["Ti", 0.3818, 0.7988, 0.7445], ["Ti", 0.0309, 0.8543, 0.6774], ["B", 0.1804, 0.0811, 0.8394], ["Ti", 0.615, 0.7716, 0.8317], ["O", 0.1532, 0.4828, 0.699], ["O", 0.1478, 0.6231, 0.9036], ["O", 0.6092, 0.951, 0.8472], ["O", 0.7783, 0.6308, 0.9623], ["O", 0.1841, 0.683, 0.7493], ["O", 0.6729, 0.8523, 0.6507], ["O", 0.9079, 0.4798, 0.8581], ["Ti", 0.1841, 0.0954, 0.7759], ["O", 0.6618, 0.1514, 0.7187], ["O", 0.5079, 0.3287, 0.9149], ["O", 0.554, 0.3692, 0.8182], ["O", 0.4567, 0.4514, 0.9612], ["O", 0.0512, 0.0462, 0.9601], ["O", 0.046, 0.7682, 0.8706], ["Ti", 0.9795, 0.6047, 0.8883], ["O", 0.4799, 0.6886, 0.8685], ["O", 0.3257, 0.1029, 0.7527], ["O", 0.3217, 0.8164, 0.864], ["O", 0.9276, 0.162, 0.7015], ["Ti", 0.9563, 0.9435, 0.8825], ["O", 0.571, 0.5888, 0.8258], ["Ti", 0.5017, 0.8354, 0.6753], ["O", 0.2251, 0.1524, 0.8138], ["Ti", 0.6134, 0.7459, 0.8968], ["O", 0.4618, 0.615, 0.7019], ["O", 0.4658, 0.05, 0.8117], ["O", 0.0281, 0.9311, 0.7749], ["Ti", 0.2374, 0.917, 0.8818], ["O", 0.4873, 0.9538, 0.6523], ["Ti", 0.6884, 0.091, 0.8753], ["Ti", 0.386, 0.3984, 0.9255], ["O", 0.9255, 0.5241, 0.7534], ["O", 0.3522, 0.0249, 0.9122], ["O", 0.654, 0.337, 0.9582], ["Ti", 0.7882, 0.0909, 0.7286], ["O", 0.9284, 0.0548, 0.9049], ["O", 0.8011, 0.9386, 0.7439], ["O", 0.3171, 0.3278, 0.6942], ["O", 0.9678, 0.9607, 0.6523], ["B", 0.4819, 0.6064, 0.7314], ["Ti", 0.9632, 0.3756, 0.841], ["Ti", 0.5168, 0.1762, 0.9327], ["O", 0.15, 0.3536, 0.9615], ["B", 0.8235, 0.8443, 0.7293], ["O", 0.0069, 0.672, 0.6978], ["Ti", 0.2782, 0.6026, 0.8784], ["Ti", 0.5285, 0.1535, 0.7393], ["O", 0.7788, 0.836, 0.8102], ["O", 0.1615, 0.8711, 0.9606], ["O", 0.3767, 0.1834, 0.6507], ["O", 0.8499, 0.1478, 0.9583], ["O", 0.7083, 0.4932, 0.7056], ["O", 0.032, 0.3402, 0.9143], ["O", 0.6524, 0.3264, 0.7589]]}, "structure_after_r2scan": {"lattice_angstrom": [[9.567, 5.524, 0.0], [-9.567, 5.524, 0.0], [0.0, 0.0, 45.775]], "sites_fractional": [["Ga", 0.9963, 0.4941, 0.6119], ["Ga", 0.1663, 0.8334, 0.6127], ["Ga", 0.9983, 0.9949, 0.6125], ["Ga", 0.1646, 0.3333, 0.6126], ["Ga", 0.3368, 0.6646, 0.6136], ["Ga", 0.3357, 0.1648, 0.6115], ["Ga", 0.4965, 0.4965, 0.6126], ["Ga", 0.667, 0.8321, 0.6109], ["Ga", 0.4989, 0.9953, 0.6133], ["Ga", 0.6667, 0.3359, 0.6134], ["Ga", 0.8366, 0.6661, 0.6136], ["Ga", 0.8356, 0.1647, 0.6121], ["N", 0.1673, 0.6643, 0.6008], ["N", 0.3345, 0.9975, 0.5987], ["N", 0.1663, 0.1651, 0.6002], ["N", 0.3318, 0.4978, 0.5984], ["N", 0.4994, 0.8304, 0.598], ["N", 0.5013, 0.3333, 0.598], ["N", 0.667, 0.6631, 0.6], ["N", 0.8344, 0.9984, 0.5978], ["N", 0.6665, 0.1666, 0.6007], ["N", 0.8326, 0.4993, 0.5984], ["N", 0.9996, 0.831, 0.598], ["N", 0.9995, 0.3308, 0.5976], ["Ga", 0.1671, 0.6664, 0.5569], ["Ga", 0.3337, 0.9995, 0.5562], ["Ga", 0.1664, 0.1666, 0.5566], ["Ga", 0.3332, 0.5, 0.5561], ["Ga", 0.4996, 0.8329, 0.5559], ["Ga", 0.5007, 0.3338, 0.5559], ["Ga", 0.667, 0.6658, 0.5566], ["Ga", 0.8338, 0.0, 0.5557], ["Ga", 0.6665, 0.1669, 0.5569], ["Ga", 0.833, 0.5001, 0.5561], ["Ga", 0.9996, 0.8328, 0.556], ["Ga", 0.0001, 0.333, 0.5557], ["N", 0.0, 0.5, 0.5422], ["N", 0.1667, 0.8333, 0.5422], ["N", 0.0, 0.0, 0.5422], ["N", 0.1667, 0.3333, 0.5422], ["N", 0.3333, 0.6667, 0.5422], ["N", 0.3333, 0.1667, 0.5422], ["N", 0.5, 0.5, 0.5422], ["N", 0.6667, 0.8333, 0.5422], ["N", 0.5, 0.0, 0.5422], ["N", 0.6667, 0.3333, 0.5422], ["N", 0.8333, 0.6667, 0.5422], ["N", 0.8333, 0.1667, 0.5422], ["Ga", 0.0, 0.5, 0.4995], ["Ga", 0.1667, 0.8333, 0.4995], ["Ga", 0.0, 0.0, 0.4995], ["Ga", 0.1667, 0.3333, 0.4995], ["Ga", 0.3333, 0.6667, 0.4995], ["Ga", 0.3333, 0.1667, 0.4995], ["Ga", 0.5, 0.5, 0.4995], ["Ga", 0.6667, 0.8333, 0.4995], ["Ga", 0.5, 0.0, 0.4995], ["Ga", 0.6667, 0.3333, 0.4995], ["Ga", 0.8333, 0.6667, 0.4995], ["Ga", 0.8333, 0.1667, 0.4995], ["N", 0.1667, 0.6667, 0.4855], ["N", 0.3333, 1.0, 0.4855], ["N", 0.1667, 0.1667, 0.4855], ["N", 0.3333, 0.5, 0.4855], ["N", 0.5, 0.8333, 0.4855], ["N", 0.5, 0.3333, 0.4855], ["N", 0.6667, 0.6667, 0.4855], ["N", 0.8333, 1.0, 0.4855], ["N", 0.6667, 0.1667, 0.4855], ["N", 0.8333, 0.5, 0.4855], ["N", 0.0, 0.8333, 0.4855], ["N", 1.0, 0.3333, 0.4855], ["Ga", 0.1667, 0.6667, 0.4427], ["Ga", 0.3333, 1.0, 0.4427], ["Ga", 0.1667, 0.1667, 0.4427], ["Ga", 0.3333, 0.5, 0.4427], ["Ga", 0.5, 0.8333, 0.4427], ["Ga", 0.5, 0.3333, 0.4427], ["Ga", 0.6667, 0.6667, 0.4427], ["Ga", 0.8333, 1.0, 0.4427], ["Ga", 0.6667, 0.1667, 0.4427], ["Ga", 0.8333, 0.5, 0.4427], ["Ga", 0.0, 0.8333, 0.4427], ["Ga", 1.0, 0.3333, 0.4427], ["N", 0.0, 0.5, 0.4288], ["N", 0.1667, 0.8333, 0.4288], ["N", 0.0, 0.0, 0.4288], ["N", 0.1667, 0.3333, 0.4288], ["N", 0.3333, 0.6667, 0.4288], ["N", 0.3333, 0.1667, 0.4288], ["N", 0.5, 0.5, 0.4288], ["N", 0.6667, 0.8333, 0.4288], ["N", 0.5, 0.0, 0.4288], ["N", 0.6667, 0.3333, 0.4288], ["N", 0.8333, 0.6667, 0.4288], ["N", 0.8333, 0.1667, 0.4288], ["Ga", 0.0, 0.5, 0.386], ["Ga", 0.1667, 0.8333, 0.386], ["Ga", 0.0, 0.0, 0.386], ["Ga", 0.1667, 0.3333, 0.386], ["Ga", 0.3333, 0.6667, 0.386], ["Ga", 0.3333, 0.1667, 0.386], ["Ga", 0.5, 0.5, 0.386], ["Ga", 0.6667, 0.8333, 0.386], ["Ga", 0.5, 0.0, 0.386], ["Ga", 0.6667, 0.3333, 0.386], ["Ga", 0.8333, 0.6667, 0.386], ["Ga", 0.8333, 0.1667, 0.386], ["N", 0.1667, 0.6667, 0.372], ["N", 0.3333, 1.0, 0.372], ["N", 0.1667, 0.1667, 0.372], ["N", 0.3333, 0.5, 0.372], ["N", 0.5, 0.8333, 0.372], ["N", 0.5, 0.3333, 0.372], ["N", 0.6667, 0.6667, 0.372], ["N", 0.8333, 1.0, 0.372], ["N", 0.6667, 0.1667, 0.372], ["N", 0.8333, 0.5, 0.372], ["N", 0.0, 0.8333, 0.372], ["N", 1.0, 0.3333, 0.372], ["H", 0.3333, 1.0, 0.3497], ["H", 0.1667, 0.1667, 0.3497], ["H", 0.3333, 0.5, 0.3497], ["H", 0.5, 0.8333, 0.3497], ["H", 0.6667, 0.6667, 0.3497], ["H", 0.6667, 0.1667, 0.3497], ["H", 0.8333, 0.5, 0.3497], ["H", 0.0, 0.8333, 0.3497], ["H", 1.0, 0.3333, 0.3497], ["Ga", 0.0, 0.5034, 0.0007], ["Ga", 0.1654, 0.8355, 0.9999], ["Ga", 0.0041, 0.0048, 0.9993], ["Ga", 0.1683, 0.338, 0.0016], ["Ga", 0.3309, 0.6681, 0.9994], ["Ga", 0.339, 0.1695, 0.0008], ["Ga", 0.4953, 0.498, 0.0003], ["Ga", 0.6653, 0.8353, 0.9998], ["Ga", 0.5007, 0.0029, 0.0007], ["Ga", 0.6682, 0.3356, 0.9992], ["Ga", 0.8283, 0.6661, 0.0007], ["Ga", 0.8387, 0.1691, 0.9997], ["N", 0.166, 0.671, 0.0143], ["N", 0.334, 0.0004, 0.0146], ["N", 0.1719, 0.1714, 0.0141], ["N", 0.3337, 0.5038, 0.0147], ["N", 0.4979, 0.8347, 0.0137], ["N", 0.5033, 0.3357, 0.0144], ["N", 0.6611, 0.6674, 0.0138], ["N", 0.836, 0.0009, 0.0137], ["N", 0.6713, 0.1704, 0.0135], ["N", 0.8324, 0.501, 0.014], ["N", 0.9964, 0.834, 0.0134], ["N", 0.9992, 0.3354, 0.0147], ["Ga", 0.1669, 0.6676, 0.0566], ["Ga", 0.3334, 0.9997, 0.0568], ["Ga", 0.1675, 0.1673, 0.0566], ["Ga", 0.3337, 0.5009, 0.0569], ["Ga", 0.4993, 0.8332, 0.0563], ["Ga", 0.5007, 0.3337, 0.0567], ["Ga", 0.6655, 0.6669, 0.0565], ["Ga", 0.8339, 0.0001, 0.0563], ["Ga", 0.6678, 0.1677, 0.0563], ["Ga", 0.833, 0.4997, 0.0565], ["Ga", 0.9995, 0.8335, 0.0563], ["Ga", 0.9994, 0.3334, 0.0569], ["N", 0.0, 0.5, 0.0707], ["N", 0.1667, 0.8333, 0.0707], ["N", 0.0, 0.0, 0.0707], ["N", 0.1667, 0.3333, 0.0707], ["N", 0.3333, 0.6667, 0.0707], ["N", 0.3333, 0.1667, 0.0707], ["N", 0.5, 0.5, 0.0707], ["N", 0.6667, 0.8333, 0.0707], ["N", 0.5, 0.0, 0.0707], ["N", 0.6667, 0.3333, 0.0707], ["N", 0.8333, 0.6667, 0.0707], ["N", 0.8333, 0.1667, 0.0707], ["Ga", 0.0, 0.5, 0.1135], ["Ga", 0.1667, 0.8333, 0.1135], ["Ga", 0.0, 0.0, 0.1135], ["Ga", 0.1667, 0.3333, 0.1135], ["Ga", 0.3333, 0.6667, 0.1135], ["Ga", 0.3333, 0.1667, 0.1135], ["Ga", 0.5, 0.5, 0.1135], ["Ga", 0.6667, 0.8333, 0.1135], ["Ga", 0.5, 0.0, 0.1135], ["Ga", 0.6667, 0.3333, 0.1135], ["Ga", 0.8333, 0.6667, 0.1135], ["Ga", 0.8333, 0.1667, 0.1135], ["N", 0.1667, 0.6667, 0.1275], ["N", 0.3333, 1.0, 0.1275], ["N", 0.1667, 0.1667, 0.1275], ["N", 0.3333, 0.5, 0.1275], ["N", 0.5, 0.8333, 0.1275], ["N", 0.5, 0.3333, 0.1275], ["N", 0.6667, 0.6667, 0.1275], ["N", 0.8333, 1.0, 0.1275], ["N", 0.6667, 0.1667, 0.1275], ["N", 0.8333, 0.5, 0.1275], ["N", 0.0, 0.8333, 0.1275], ["N", 1.0, 0.3333, 0.1275], ["Ga", 0.1667, 0.6667, 0.1702], ["Ga", 0.3333, 1.0, 0.1702], ["Ga", 0.1667, 0.1667, 0.1702], ["Ga", 0.3333, 0.5, 0.1702], ["Ga", 0.5, 0.8333, 0.1702], ["Ga", 0.5, 0.3333, 0.1702], ["Ga", 0.6667, 0.6667, 0.1702], ["Ga", 0.8333, 1.0, 0.1702], ["Ga", 0.6667, 0.1667, 0.1702], ["Ga", 0.8333, 0.5, 0.1702], ["Ga", 0.0, 0.8333, 0.1702], ["Ga", 1.0, 0.3333, 0.1702], ["N", 0.0, 0.5, 0.1842], ["N", 0.1667, 0.8333, 0.1842], ["N", 0.0, 0.0, 0.1842], ["N", 0.1667, 0.3333, 0.1842], ["N", 0.3333, 0.6667, 0.1842], ["N", 0.3333, 0.1667, 0.1842], ["N", 0.5, 0.5, 0.1842], ["N", 0.6667, 0.8333, 0.1842], ["N", 0.5, 0.0, 0.1842], ["N", 0.6667, 0.3333, 0.1842], ["N", 0.8333, 0.6667, 0.1842], ["N", 0.8333, 0.1667, 0.1842], ["Ga", 0.0, 0.5, 0.227], ["Ga", 0.1667, 0.8333, 0.227], ["Ga", 0.0, 0.0, 0.227], ["Ga", 0.1667, 0.3333, 0.227], ["Ga", 0.3333, 0.6667, 0.227], ["Ga", 0.3333, 0.1667, 0.227], ["Ga", 0.5, 0.5, 0.227], ["Ga", 0.6667, 0.8333, 0.227], ["Ga", 0.5, 0.0, 0.227], ["Ga", 0.6667, 0.3333, 0.227], ["Ga", 0.8333, 0.6667, 0.227], ["Ga", 0.8333, 0.1667, 0.227], ["N", 0.1667, 0.6667, 0.2409], ["N", 0.3333, 1.0, 0.2409], ["N", 0.1667, 0.1667, 0.2409], ["N", 0.3333, 0.5, 0.2409], ["N", 0.5, 0.8333, 0.2409], ["N", 0.5, 0.3333, 0.2409], ["N", 0.6667, 0.6667, 0.2409], ["N", 0.8333, 1.0, 0.2409], ["N", 0.6667, 0.1667, 0.2409], ["N", 0.8333, 0.5, 0.2409], ["N", 0.0, 0.8333, 0.2409], ["N", 1.0, 0.3333, 0.2409], ["H", 0.3333, 1.0, 0.2632], ["H", 0.1667, 0.1667, 0.2632], ["H", 0.3333, 0.5, 0.2632], ["H", 0.5, 0.8333, 0.2632], ["H", 0.6667, 0.6667, 0.2632], ["H", 0.6667, 0.1667, 0.2632], ["H", 0.8333, 0.5, 0.2632], ["H", 0.0, 0.8333, 0.2632], ["H", 1.0, 0.3333, 0.2632], ["O", 0.0916, 0.945, 0.9048], ["O", 0.9489, 0.4468, 0.6508], ["Ti", 0.5805, 0.2154, 0.8254], ["O", 0.7597, 0.277, 0.8118], ["O", 0.5322, 0.5175, 0.7414], ["Ti", 0.6925, 0.5156, 0.7457], ["Ti", 0.1003, 0.6427, 0.7885], ["O", 0.6339, 0.9237, 0.9053], ["O", 0.6768, 0.9454, 0.6981], ["O", 0.5068, 0.7789, 0.8094], ["Ti", 0.686, 0.5044, 0.9354], ["O", 0.3873, 0.8169, 0.7057], ["O", 0.8633, 0.2079, 0.8604], ["O", 0.262, 0.0443, 0.8537], ["Ti", 0.8269, 0.9838, 0.6731], ["Ti", 0.8801, 0.7749, 0.7871], ["B", 0.6193, 0.5038, 0.8112], ["Ti", 0.4796, 0.3216, 0.6726], ["O", 0.5336, 0.0344, 0.9606], ["O", 0.1524, 0.8559, 0.6519], ["O", 0.372, 0.6604, 0.6536], ["O", 0.8298, 0.5512, 0.91], ["O", 0.8677, 0.1577, 0.6517], ["O", 0.8618, 0.221, 0.7595], ["O", 0.462, 0.2169, 0.7076], ["O", 0.4742, 0.696, 0.7501], ["Ti", 0.8307, 0.5061, 0.6757], ["O", 0.165, 0.1996, 0.7465], ["Ti", 0.6763, 0.0156, 0.9425], ["O", 0.7615, 0.8096, 0.8729], ["O", 0.2584, 0.7473, 0.8065], ["O", 0.4783, 0.9783, 0.7553], ["Ti", 0.2648, 0.1666, 0.7186], ["O", 0.1519, 0.0012, 0.7011], ["Ti", 0.9926, 0.3322, 0.6763], ["O", 0.8161, 0.7282, 0.7453], ["O", 0.5977, 0.1848, 0.8626], ["O", 0.3002, 0.6429, 0.9602], ["O", 0.8653, 0.6629, 0.6538], ["O", 0.6562, 0.8616, 0.9603], ["O", 0.461, 0.4663, 0.6525], ["Ti", 0.8397, 0.3515, 0.776], ["O", 0.3151, 0.5166, 0.9078], ["Ti", 0.4297, 0.8741, 0.8286], ["Ti", 0.3194, 0.4887, 0.6778], ["Ti", 0.0389, 0.2112, 0.9334], ["O", 0.0085, 0.5098, 0.9608], ["O", 0.9011, 0.4014, 0.7016], ["O", 0.5922, 0.5922, 0.9152], ["O", 0.99, 0.7082, 0.8013], ["Ti", 0.1875, 0.0192, 0.9415], ["O", 0.153, 0.4773, 0.854], ["O", 0.22, 0.2337, 0.9212], ["O", 0.8651, 0.8599, 0.7006], ["Ti", 0.0496, 0.5627, 0.72], ["O", 0.0118, 0.4524, 0.8006], ["O", 0.655, 0.1542, 0.9144], ["O", 0.663, 0.3727, 0.654], ["Ti", 0.1472, 0.5125, 0.9411], ["O", 0.0521, 0.0551, 0.8516], ["O", 0.7174, 0.5638, 0.7883], ["O", 0.1552, 0.3644, 0.6525], ["O", 0.3584, 0.1501, 0.9607], ["Ti", 0.3868, 0.7992, 0.7441], ["Ti", 0.0338, 0.8528, 0.6775], ["B", 0.1785, 0.0875, 0.8399], ["Ti", 0.6309, 0.769, 0.8327], ["O", 0.1559, 0.4818, 0.6991], ["O", 0.148, 0.6233, 0.9043], ["O", 0.6132, 0.9528, 0.8485], ["O", 0.7773, 0.6291, 0.9622], ["O", 0.1903, 0.6791, 0.7495], ["O", 0.6747, 0.851, 0.651], ["O", 0.9029, 0.4766, 0.8569], ["Ti", 0.1875, 0.1031, 0.7762], ["O", 0.6651, 0.1495, 0.7187], ["O", 0.5072, 0.3284, 0.915], ["O", 0.5568, 0.3641, 0.8166], ["O", 0.4556, 0.4522, 0.961], ["O", 0.0508, 0.0457, 0.9601], ["O", 0.05, 0.764, 0.8706], ["Ti", 0.9794, 0.5996, 0.8877], ["O", 0.4801, 0.6883, 0.868], ["O", 0.3299, 0.1105, 0.7533], ["O", 0.3246, 0.8174, 0.8648], ["O", 0.9323, 0.1624, 0.7017], ["Ti", 0.9533, 0.9517, 0.8831], ["O", 0.5877, 0.5867, 0.8273], ["Ti", 0.5057, 0.8361, 0.675], ["O", 0.2231, 0.1599, 0.8143], ["Ti", 0.6092, 0.7457, 0.897], ["O", 0.4646, 0.6142, 0.7022], ["O", 0.4617, 0.0386, 0.8125], ["O", 0.0366, 0.9365, 0.7744], ["Ti", 0.2355, 0.9176, 0.8814], ["O", 0.4921, 0.9569, 0.6526], ["Ti", 0.6893, 0.0944, 0.8763], ["Ti", 0.3859, 0.399, 0.9252], ["O", 0.9297, 0.5228, 0.7533], ["O", 0.3479, 0.0249, 0.9121], ["O", 0.6505, 0.3358, 0.9583], ["Ti", 0.7927, 0.0901, 0.7289], ["O", 0.9202, 0.0559, 0.9063], ["O", 0.8068, 0.9389, 0.7442], ["O", 0.3202, 0.3295, 0.6947], ["O", 0.9712, 0.962, 0.6526], ["B", 0.49, 0.6098, 0.7315], ["Ti", 0.9652, 0.3745, 0.8414], ["Ti", 0.5144, 0.1762, 0.9332], ["O", 0.1485, 0.3544, 0.9621], ["B", 0.8297, 0.8448, 0.7296], ["O", 0.0118, 0.6736, 0.6981], ["Ti", 0.2779, 0.605, 0.8789], ["Ti", 0.5313, 0.1543, 0.7385], ["O", 0.796, 0.8349, 0.8115], ["O", 0.1601, 0.8692, 0.9606], ["O", 0.3747, 0.1805, 0.6508], ["O", 0.8487, 0.1488, 0.9587], ["O", 0.7194, 0.4976, 0.7063], ["O", 0.0325, 0.3433, 0.9148], ["O", 0.6566, 0.327, 0.7582]]}, "definitions": "The barrier for holes is the channel's valence edge less the insulator's, and that for electrons is the insulator's conduction edge less the channel's. By our own rule, the glass's valence edge passes over one filled level for every 20 anions, which in oxides usually puts it 0.2 to 0.7 eV under the highest, and with nitrogen can put it further. Its conduction edge passes over up to as many empty levels that are spread over fewer than ten atoms.", "run_times": ["r²SCAN and HSE06 on the channel's crystal (4 atoms): 11 s on 16 vCPUs (Intel Xeon).", "melt, quench and vibrations of the glass with PET-MAD, 6 runs (106 atoms): 2,119 to 2,227 s each on 4 vCPUs (AMD EPYC).", "r²SCAN relaxation of the glass in the DFT code, 6 runs (106 atoms): 169 to 763 s each on 16 vCPUs (AMD EPYC, Intel Xeon).", "levels of the glass in the DFT code, once with HSE06 and twice with dielectric-dependent PBE0, 6 runs (106 atoms): 281 to 658 s each on 16 vCPUs (AMD EPYC, Intel Xeon).", "melt and quench of the insulator on the channel with PET-MAD, 10 runs (289 atoms): 703 to 2,804 s each on 16 vCPUs (AMD EPYC, Intel Xeon).", "r²SCAN relaxation of the stack in the DFT code, 10 runs (379 atoms): 392 to 1,318 s each on 16 vCPUs (AMD EPYC, Intel Xeon)."]}